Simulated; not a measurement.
{"formula": "RuSb2", "space_group": "Pnnm", "property": "orbital make-up of the electronic states", "method": {"name": "r²SCAN, with Löwdin's projections of the states", "program": "our DFT code", "known_error": "In our tests on 61 crystals, our DFT code and VASP agreed within 0.05 eV on a centre and 1 point on a share nine times in ten, but another choice of orbitals often changes a share by 10 to 60% of itself, and typically moves a centre by 0.1 eV, or by 0.3 for an early metal's d and 0.7 for a metal's p."}, "notes": ["Our DFT code projects the states on free atoms' orbitals, made orthogonal by Löwdin's method, and our own script averages over energy, so counts and shares are approximate.", "A shell's centre is the mean energy of the middle 80% of its filled states, over all its element's atoms, and its marks are the means around their 10% and 90% points. Its count includes its share of the bonds, so a formally empty shell has one too.", "Energies are from the valence-band top, and states are counted down to −12 eV, or −17 for Sb 5s and Sb 5p. A shell may have gaps between its marks, so its centre is a mean and needn't be a level. Weight in a distant band can pull a mark far out, and the centre too.", "The shares of the highest filled and the lowest empty state are means over any states that are degenerate with them. Those within 0.3 eV can differ, since a flatter band nearby can outweigh that state.", "The rest of the states lies in shells that aren't named, such as most elements' outer s, or in no orbital, as between the atoms. Most metals' empty p shells aren't projected on, so their neighbours' counts and shares take in part of that weight.", "These states are calculated without spin–orbit coupling, which would split Sb 5p."], "caution": "The crystal's structure or ground state is in some doubt; see the notes after the results.", "values": {"filled_shells": {"Ru 4d": {"electrons_per_atom": 7.6, "centre_eV": -2.23, "lower_mark_eV": -4.7, "upper_mark_eV": -0.8}, "Sb 5s": {"electrons_per_atom": 1.6, "centre_eV": -9.33, "lower_mark_eV": -11.4, "upper_mark_eV": -4.8}, "Sb 5p": {"electrons_per_atom": 3.2, "centre_eV": -3.15, "lower_mark_eV": -6.8, "upper_mark_eV": -0.8}}, "shares_within_0.3_eV_of_the_valence_band_top_percent": {"Sb 5p": 69, "Ru 4d": 25, "Sb 5s": 3, "the rest": 4}, "shares_within_0.3_eV_of_the_conduction_band_bottom_percent": {"Ru 4d": 68, "Sb 5p": 28, "Sb 5s": 3, "the rest": 1}, "shares_of_the_highest_filled_state_percent": {"Sb 5p": 78, "Ru 4d": 15, "Sb 5s": 4, "the rest": 4}, "shares_of_the_lowest_empty_state_percent": {"Ru 4d": 68, "Sb 5p": 29, "Sb 5s": 2, "the rest": 1}}, "structure": {"cell": {"a": 5.979, "b": 6.714, "c": 3.214}, "sites": [["Ru", "2a", 0, 0, 0], ["Sb", "4g", 0.1825, 0.3588, 0]], "relaxed_in": "r²SCAN", "starting_structure": "a measured one from the Crystallography Open Database"}, "ground_state": {"method": "r²SCAN", "program": "our DFT code", "energy_above_hull_meV_per_atom": 0, "magnetic_order": "none"}, "notes_on_the_results": {"notes": ["The remaining notes are on the crystal's structure and ground state.", "In r²SCAN, a gap as narrow as this crystal's is often half the real one, or less."]}, "run_times": {"this_property": ["Our DFT code, r²SCAN single point with density of states (6 atoms, 225 k-points, 1,530-point k-mesh for the density of states): 9 s on 16 vCPUs (AMD EPYC)."]}}